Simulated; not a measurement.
{"formula": "Cu2Zn3(SO4)2(OH)6·4H2O", "space_group": "P-1", "property": "relaxed structure and formation energy", "method": {"name": "r²SCAN", "program": "dft", "known_error": "On oxides and halides in our tests, it missed measured formation enthalpies by 0.07 eV per atom and volumes by 1% on average. Its competing phases and elements may have used any of our builds. Put on one zero, their energies agreed within 0.13 meV per atom in nine of ten, but about one magnetic run in fifty ended in another state."}, "notes": ["The hull is built from a list of measured and predicted phases of these elements, in the same method. Most of those were relaxed by a learned potential and then loosely by DFT, which in a few left the potential's cell as it was.", "In our tests the cohesive energies of 22 transition metals missed by 0.4 eV per atom on average, and a compound carries its elements' errors in proportion.", "The formation energy leaves out zero-point energy, which matters with so much hydrogen.", "A label such as Cu1 counts that element's sites, in the structure's order.", "Our list of phases has no other structure of this formula, so none was compared.", "r²SCAN can choose the wrong magnetic order, or give one to a crystal that really has none."], "caution": "Some of these results are doubtful; see the notes after them.", "structure": {"cell": {"a": 5.387, "b": 6.344, "c": 10.511, "alpha": 94.97, "beta": 88.8, "gamma": 90.39}, "sites": [["Cu", "1a", 0, 0, 0], ["Cu", "1c", 0, 0.5, 0], ["Zn", "1b", 0, 0, 0.5], ["Zn", "2i", 0.49, 0.7498, 0.0037], ["H", "2i", 0.1041, 0.7879, 0.1792], ["H", "2i", 0.1827, 0.3347, 0.6362], ["H", "2i", 0.2177, 0.6468, 0.4351], ["H", "2i", 0.3257, 0.4977, 0.8219], ["H", "2i", 0.3095, 0.9899, 0.8191], ["H", "2i", 0.345, 0.73, 0.5657], ["H", "2i", 0.4142, 0.1994, 0.5861], ["S", "2i", 0.2319, 0.2971, 0.2807], ["O", "2i", 0.0707, 0.4715, 0.3353], ["O", "2i", 0.1344, 0.7658, 0.0881], ["O", "2i", 0.1511, 0.0942, 0.3283], ["O", "2i", 0.21, 0.2762, 0.1387], ["O", "2i", 0.2419, 0.1904, 0.618], ["O", "2i", 0.2834, 0.7746, 0.4842], ["O", "2i", 0.3203, 0.4839, 0.9129], ["O", "2i", 0.3219, 0.997, 0.9109], ["O", "2i", 0.4931, 0.3457, 0.3129]], "relaxed_in": "r²SCAN", "before_relaxation": {"source": "a measured one from the Crystallography Open Database", "space_group": "P-1", "cell": {"a": 5.414, "b": 6.336, "c": 10.47, "alpha": 94.32, "beta": 90.06, "gamma": 90.27}, "sites": [["Cu", "1a", 0, 0, 0], ["Cu", "1c", 0, 0.5, 0], ["Zn", "1b", 0, 0, 0.5], ["Zn", "2i", 0.4877, 0.7503, 0.0049], ["H", "2i", 0.123, 0.772, 0.166], ["H", "2i", 0.217, 0.312, 0.646], ["H", "2i", 0.242, 0.69, 0.444], ["H", "2i", 0.303, 0.483, 0.82], ["H", "2i", 0.313, 0.994, 0.823], ["H", "2i", 0.344, 0.731, 0.552], ["H", "2i", 0.41, 0.195, 0.598], ["S", "2i", 0.2229, 0.296, 0.2785], ["O", "2i", 0.063, 0.4706, 0.3271], ["O", "2i", 0.1381, 0.7641, 0.0888], ["O", "2i", 0.141, 0.0966, 0.3278], ["O", "2i", 0.2053, 0.2711, 0.1363], ["O", "2i", 0.2469, 0.189, 0.6179], ["O", "2i", 0.2754, 0.7733, 0.484], ["O", "2i", 0.3171, 0.4847, 0.9128], ["O", "2i", 0.3193, 0.9974, 0.9111], ["O", "2i", 0.4794, 0.3449, 0.3146]]}}, "values": {"formation_energy_eV_per_atom": -1.223, "energy_above_hull_meV_per_atom": 2, "cohesive_energy_eV_per_atom": 3.84, "band_gap_eV": 1.88, "gap_is_direct": false, "least_direct_gap_eV": 1.93, "density_g_per_cm3": 3.2, "volume_Å3_per_atom": 9.17, "magnetic_order": "ferrimagnetic", "kind_of_order_is_decided_in_this_method": true, "net_moment_μB_per_formula_unit": 0.0, "dimensions_of_bonding": 3, "is_polar": false, "nearest_neighbours_Å": {"H–O": 0.97, "S–O": 1.48, "Cu–O": 1.94, "Zn–O": 2.04}, "neighbours": {"Cu1 and Cu2": "6 O (4 at 1.94 to 1.99 and 2 at 2.42 to 2.46 Å) [CuO₆ octahedron, uneven bonds, angles 81 to 99°]", "Zn1 and Zn2": "6 O at 2.04 to 2.18 Å [ZnO₆ octahedron, angles 78 to 107°]", "H1": "1 O at 0.97 Å, facing 1 O at 2.40 Å (O–H···O 132°)", "H2 and H7": "1 O at 0.97 to 0.98 Å, facing 1 O at 1.79 to 1.85 Å (O–H···O 151 to 175°)", "H3 and H6": "1 O at 0.99 Å, facing 1 O at 1.67 Å (O–H···O 167 to 168°)", "H4": "1 O at 0.97 Å, facing 1 O at 2.03 Å (O–H···O 142°)", "H5": "1 O at 0.97 Å, facing 1 O at 2.59 Å (O–H···O 148°)", "S": "4 O (3 at 1.48 and 1 at 1.49 Å)", "O1 and O9": "1 S at 1.48 Å", "O2": "1 H at 0.97 Å, 2 Cu at 1.97 and 1.99 Å and 1 Zn at 2.09 Å", "O3": "1 S at 1.48 Å and 1 Zn at 2.10 Å (S–O–Zn 136°)", "O4": "1 S at 1.49 Å, 1 Zn at 2.18 Å and 2 Cu at 2.42 and 2.46 Å", "O5 and O6": "2 H at 0.97 to 0.99 Å (107° apart) and 1 Zn at 2.09 to 2.12 Å", "O7 and O8": "1 H at 0.97 Å, 1 Cu at 1.94 to 1.95 Å and 2 Zn at 2.04 to 2.13 Å"}, "shortest_distances_of_other_pairs_Å": {"Cu–Zn": 3.07, "Zn–Zn": 3.17, "Cu–Cu": 3.17}, "lowest_mixture_of_other_formulas": [{"formula": "ZnSO4·H2O", "space_group": "C2/c", "share_of_atoms": 0.369, "formation_energy_eV_per_atom": -1.427, "structure_is_from": "the Materials Project"}, {"formula": "H2O", "space_group": "Cmc2_1", "share_of_atoms": 0.339, "formation_energy_eV_per_atom": -1.045, "structure_is_from": "the Materials Project"}, {"formula": "Zn7(SO4)2(OH)10", "space_group": "P-1", "share_of_atoms": 0.19, "formation_energy_eV_per_atom": -1.403, "structure_is_from": "the Materials Project"}, {"formula": "CuO", "space_group": "C2/c", "share_of_atoms": 0.103, "formation_energy_eV_per_atom": -0.771, "structure_is_from": "the Materials Project"}], "energy_above_that_mixture_meV_per_atom": 2}, "measured": ["Measured at an unlisted temperature: a = 5.414 Å, b = 6.336 Å, c = 10.470 Å, α = 94.32°, β = 90.06° and γ = 90.27° (Adiwidjaja et al., Zeitschrift für Kristallographie, 1996; COD 9011508). The relaxed volume is 0.1% smaller. In the measured cell, the relaxed fractional coordinates put every atom but H within 0.10 Å of its measured place, and every H within 0.32 Å. A measured place of H is often rough, above all where it was found with X-rays, which hardly see H and put it too near the atom that it is bonded to."], "notes_on_the_results": {"notes": ["DFT reaches this structure both by itself and after a learned potential has taken the relaxation's first steps. No distortion of lower symmetry was looked for, except any that an order of spins or orbitals brings, so the crystal may be unstable against one.", "Through its 6 O, each Cu shares edges with 2 Cu and 4 Zn, and corners with 2 S. Through its 6 O, Zn1 shares corners with 2 S. Through its 6 O, Zn2 shares edges with 4 Cu and 2 Zn, and a corner with 1 S. Through its 4 O, S shares corners with 2 Cu and 2 Zn.", "The formation energy is relative to fcc Cu, hcp Zn, H₂ molecules, orthorhombic S₈ and O₂ molecules.", "The relaxed crystal is itself among the listed phases, one from the Materials Project, and the Materials Project or the COD lists a sample in its space group.", "Its opposed Cu moments are equal, as in an antiferromagnet, and it counts as ferrimagnetic only because no symmetry relates their sites.", "The band gap is indirect, from the zone-boundary point k = (0, 0, 0.5) to the zone-boundary point k = (0, 0.5, 0). Both edges of the gap belong to the spin of the positive moments. The least direct gap within one spin lies at the zone-boundary point k = (0, 0, 0.5). Here k is in the reciprocal axes of the conventional cell.", "Without a U, the gap in r²SCAN of a compound with moments on an open d shell can be several times too narrow."]}, "run_times": {"relaxation_and_ground_state": ["The learned potential PET-MAD, first guess at the structure, which DFT may not use (39 atoms): 23 s on 4 vCPUs (AMD EPYC).", "r²SCAN single point, 23 runs: from 9 s (39 atoms, 32 k-points, light settings) to 60 s (78 atoms, 60 k-points, spin-polarised) on 16 vCPUs (AMD EPYC), summing to 7.8 min.", "r²SCAN relaxation, 2 runs (39 atoms, spin-polarised, 7 steps): 28 s (32 k-points) and 29 s (18 k-points) on 16 vCPUs (AMD EPYC).", "r²SCAN single point with band energies, 2 runs (39 atoms, 120 k-points, spin-polarised): 54 s (bands at 68 k-points) and 76 s (bands at 125 k-points) on 16 vCPUs (AMD EPYC).", "Together these used 2.9 vCPU-hours."]}}